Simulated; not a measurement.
{"formula": "HfTi7N8", "space_group": "Fm-3m", "property": "dilute substitutional solute", "of": {"solute": "Ni"}, "method": {"name": "r²SCAN supercell, relaxed in a fixed cell and corrected for its strain", "program": "dft", "known_error": "In pure non-magnetic metals, plain r²SCAN missed 22 measured heats of solution by 0.13 eV on average and up to 0.5, 32 changes of volume by 0.6 Å³ and up to 3.8, with transition metals' the worst, and 18 bindings with a vacancy by 0.07 eV and up to 0.2, and all three heats at saturation were 0.3 to 0.7 eV too high; no compound was checked."}, "notes": ["One atom of Ni took the place of one of Hf or Ti or N in a supercell of 96 atoms that repeats every 10.5 Å, and the atoms were relaxed in the fixed cell. Each of five unlike sites was calculated.", "No site between the atoms was calculated. Each relaxation kept its starting symmetry, so a lower form with less would have been missed. Zero-point motion and the entropy of vibrations are left out.", "An element's sites are numbered in the order in which the structure lists them.", "The values leave out spin–orbit coupling."], "caution": "Some of these results are doubtful; see the notes after them.", "structure": {"cell": {"a": 8.554}, "sites": [["Hf", "4a", 0, 0, 0], ["Ti", "4b", 0.5, 0.5, 0.5], ["Ti", "24d", 0, 0.25, 0.25], ["N", "8c", 0.25, 0.25, 0.25], ["N", "24e", 0.254, 0, 0]], "relaxed_in": "r²SCAN", "starting_structure": "an ordered model of a disordered alloy, made by putting other elements into a structure from the Materials Project or the Crystallography Open Database and relaxing it with the learned potential PET-OMat"}, "values": {"replaces": "Hf", "heat_of_solution_from_its_element_eV": 1.82, "chemical_potential_of_the_replaced_atom_for_that_heat_from_its_element_eV": -2.08, "heat_of_solution_at_saturation_eV": 1.95, "change_of_volume_Å3_per_solute_atom": -5.0, "solute_moment_μB": 1.4}, "ground_state": {"method": "r²SCAN", "program": "dft", "energy_above_hull_meV_per_atom": 19, "magnetic_order": "none"}, "notes_on_the_results": {"notes": ["Its heat of solution on Hf is 1.82 eV, counted from ferromagnetic fcc Ni (space group Fm-3m). That is for the growth of the host that favours the solute most, with a chemical potential, counted from the element at 0 K, of −2.08 eV for Hf, in equilibrium with solid TiN from the Materials Project and solid Hf₁₁N₁₂ from OQMD. It would be 1.97 eV on Ti2, 2.00 eV on N1, 2.33 eV on Ti1 and 2.70 eV on N2, in the growth that favours each. So those differences aren't site preferences. In a growth in which the host is poorest in Hf, the Ni prefers the site of Hf to that of Ti2 by 0.15 eV. In a growth in which the host is poorest in Ti, the Ni prefers the site of Hf to that of Ti2 by 0.15 eV. In a growth in which the host is poorest in N, the Ni prefers the site of N1 to that of Hf by 0.98 eV. At saturation the heat on Hf is 1.95 eV, with chemical potentials, counted from the elements at 0 K, of −0.13 eV for Ni and −2.08 eV for Hf, in equilibrium with solid TiN from the Materials Project, solid Hf₁₁N₁₂ from OQMD and solid NiHf₂N₂ from our own calculations. That heat depends on how stable solid Hf₁₁N₁₂ and solid NiHf₂N₂ really are, for which only a predicted structure was used. The higher that is, the less dissolves.", "Relaxing moves the nearest atoms: 6 N by 0.04 Å inwards on average. By the cell's stress and the host's bulk modulus, each atom of Ni would shrink the crystal by 5.0 Å³, or 51% of a mean atom's volume. For the fixed cell's strain, 0.02 eV has been taken off its energy there. The Ni has a moment of 1.43 μB. A real solute's may fluctuate or be screened, which this calculation can't show, and its size and heat depend on it. The cell has a net moment of 1.90 μB, along the solute's."]}, "run_times": {"this_property": ["Choice of a supercell: 2 s on 16 vCPUs (Intel Xeon).", "r²SCAN single point, 3 runs (16 atoms, 1,080 k-points): 61 to 87 s each on 4 vCPUs (AMD EPYC), summing to 3.6 min.", "r²SCAN single point, 10 runs (96 atoms): from 1.8 min (3×3×3 k-mesh, spin-polarised) to 11 min (180 k-points, spin-polarised) on 16 vCPUs (AMD EPYC), summing to 54 min.", "r²SCAN relaxation in a fixed cell, 17 runs (96 atoms, 3×3×3 k-mesh): from 47 s (4 steps) to 6.0 min (spin-polarised, 7 steps) on 16 vCPUs (AMD EPYC), summing to 46 min.", "Together these used 27 vCPU-hours.", "Its runs, timed or not, include those on the perfect crystal, but not any shared ones behind its elements' energies and its competing phases."]}}